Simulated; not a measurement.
{"material": "A free film of monoclinic (P2₁/c) ZrO2 with (-111) faces, 6 layers of cations thick, at its crystal's own lattice, bare", "series": ["A free film of monoclinic (P2₁/c) ZrO2 with (-111) faces, at its crystal's own lattice, bare. What changes is the thickness.", "A free film of a compound in the phase monoclinic (P2₁/c) with (-111) faces, 6 layers of cations thick, at its crystal's own lattice, bare. What changes is the compound.", "A free film of monoclinic (P2₁/c) ZrO2 with (-111) faces, 6 layers of cations thick, at its crystal's own lattice, with both faces ended alike. What changes is the ending.", "A free film of monoclinic (P2₁/c) ZrO2 with (-111) faces, 6 layers of cations thick, at its crystal's own lattice, bare. What changes is the cell, in which a larger one allows more reconstructions.", "A free film of ZrO2 with faces that come from the fluorite cube's {111}, 6 layers of cations thick, at its crystal's own lattice, bare. What changes is the phase and its face."], "method": "Plane-wave PAW DFT in VASP 6.6.1, with static nuclei and a 600 eV cutoff, on a neutral periodic film of Zr24O48 with 14 Å of vacuum and a dipole correction. It was cut from the crystal's r²SCAN+rVV10 structure (indexed on a cell of 5.130, 5.234 and 5.291 Å at 90.0°, 99.1° and 90.0°), with a face of 6.760 × 7.328 Å at 63.6°. Energies are on a 1×2 k-mesh that is shifted off Γ. Levels are on a 2×2 one with Γ, which can miss a band's edge, and so are HSE06's energies, as differences from r²SCAN+rVV10's. One-shot HSE06 is HSE06's energy and levels on r²SCAN+rVV10's orbitals, without self-consistency. There is no vibrational energy, substrate or electrode. The learned potential PET-MAD, with an electrostatic term of ours, relaxed 260 arrangements of a face on 1 cut between the layers of cations, with the inside held, and then 10 whole films. It also relaxed 3 starts made from the forms that like films take at another thickness or strain, in a smaller cell or in a like compound. With steps from PET-MAD, r²SCAN+rVV10 relaxed 1 structure. No larger cell was searched, and no other phase unless this film or a like one fell into it. Every atom was free, with no symmetry. The other functionals' values are single points on that structure and on its crystal's. By our own marks, a film keeps its phase if at most a twentieth of its middle layers' bonds break, as few are new, and as vectors they lie within 0.42 Å of the crystal's on average. A bond that moves by over 1.2 Å counts as broken.", "known_errors": ["r²SCAN+rVV10's bare surface energies, as means over Wulff shapes, against 17 measured on oxides, nearly all by calorimetry on powders: 28% off on average (our mark is 25%), and 7 are too large in size; the changes between them are 79% off (mark 50%), and 37 of 49 go the right way. This missed our marks. The measurements disagree too: monoclinic ZrO2 has 3.45 J/m² by its heat of solution (Radha et al., 2009), and 1.93 by that of adsorbing water (Drazin and Castro, 2015).", "r²SCAN+rVV10's shifts of the outer atoms, against 18 from diffraction on TiO2, Al2O3, MgO and ZnO: 64% off on average (our mark is 40%), and 12 are too large in size; 16 of 18 have the right sign. This missed our marks.", "The crystals' ionisation energies in HSE06, one-shot or self-consistent, against 9 from photoemission on oxides and GaN: 7% off on average (our mark is 10%), and 3 are too large in size; the changes between them are 71% off (mark 50%), and 24 of 27 go the right way. This missed our marks.", "A search with twice the effort, from another seed, found a lower form, by over 0.02 J/m², in 0 of 40 bare films that keep their phase. The largest gain was 0.00 J/m², or 0% of their mean surface energy.", "The records give the forms so found, but a film with no such start may have missed as much.", "In PBEsol, Quantum ESPRESSO's energies for each area differ from VASP's by 1.1% on average, in 82 of our bare films.", "On average over the 319 of our bare ZrO2 films that had both, one-shot HSE06 differs from self-consistent HSE06 by 0.2% in the energy for each area, +0.05 eV (+0.6%) in the ionisation energy and +0.12 eV (+2.4%) in the gap."], "thickness_at_the_crystal's_density_nm": 1.9, "r²SCAN+rVV10_phase": "Of the 78 bonds that its middle has as cut, it has broken 0, and it has made 0 new. As vectors they lie 0.02 Å from the crystal's. The coordination there is 6.7. So it keeps its phase.", "energies": {"about": "The film's energy over that of its crystal, for the area of its two faces, so it's their mean.", "surface_energy_J_per_m2": {"r²SCAN+rVV10": 1.362, "r²SCAN": 1.139, "PBEsol": 1.081, "LDA": 1.293, "one-shot HSE06": 1.041, "spread_as_percent_of_the_main_value": 24}, "the_compound's_usual_phase": "monoclinic (P2₁/c)", "the_film's_energy_over_that_phase's_crystal_meV_per_cation": {"r²SCAN+rVV10": 314.4, "r²SCAN": 262.8, "PBEsol": 249.5, "LDA": 298.5, "one-shot HSE06": 240.3}}, "r²SCAN+rVV10_stress": {"about": "The film's stress beyond its crystal's, as the mean of its two faces. It's positive where a face would shrink, and x is along the cell's first axis.", "surface_stress_N_per_m": {"xx": 3.65, "yy": 2.15, "xy": 0.17}}, "levels_eV": {"the_top's_vacuum_over_the_bottom's": {"r²SCAN+rVV10": 0.0, "r²SCAN": 0.0, "PBEsol": 0.0, "LDA": 0.0}, "about_the_edges": "Against the vacuum beside each face. The film's own edges are its last filled and first empty levels, wherever in the film they lie. The crystal's edges are those of the bulk, placed by the mean potential at the middle layers' cations, so they leave out surface states and confinement.", "the_film's_own_edges": {"r²SCAN+rVV10": {"top": {"ionisation_energy": 6.85, "electron_affinity": 2.96}, "bottom": {"ionisation_energy": 6.85, "electron_affinity": 2.95}, "gap": 3.89}, "one-shot HSE06": {"top": {"ionisation_energy": 7.6, "electron_affinity": 2.52}, "bottom": {"ionisation_energy": 7.59, "electron_affinity": 2.52}, "gap": 5.08}}, "the_crystal's_edges": {"r²SCAN+rVV10": {"top": {"ionisation_energy": 7.17, "electron_affinity": 3.02}, "bottom": {"ionisation_energy": 7.16, "electron_affinity": 3.02}, "gap": 4.15}, "one-shot HSE06": {"top": {"ionisation_energy": 7.9, "electron_affinity": 2.58}, "bottom": {"ionisation_energy": 7.89, "electron_affinity": 2.58}, "gap": 5.31}}}, "r²SCAN+rVV10_structure": {"about": "Coordinations are Hoppe's effective ones, with their weighted bond lengths. An anion's charge is Bader's, with its hydrogens'. A face's anions are those down to 1.2 Å under its outer layer of cations.", "space_group_within_0.05_A": "P-1", "its_cut_leaves_two_like_faces": true, "the_crystal": {"coordination": 6.7, "bond_A": 2.143, "bader_charge_e": 2.68, "anions": ["4 O on 3 cations at 2.10 Å, -1.31 e", "4 O on 4 cations at 2.21 Å, -1.36 e"]}, "layers_of_cations_from_the_top": {"coordination": [5.8, 6.8, 6.7, 6.7, 6.8, 5.8], "bond_A": [2.123, 2.143, 2.143, 2.143, 2.143, 2.123], "bader_charge_e": [2.64, 2.68, 2.68, 2.68, 2.68, 2.64]}, "spacings_between_them_A": [3.176, 3.166, 3.167, 3.166, 3.175], "their_changes_from_the_crystal's_percent": [0.5, 0.2, 0.2, 0.2, 0.5], "each_face's_anions_and_any_foreign_ones_inside": {"top": ["1 O on 2 cations at 1.98 Å, -1.21 e", "4 O on 3 cations at 2.15 Å, -1.34 e", "2 O on 4 cations at 2.20 Å, -1.36 e"], "bottom": ["1 O on 2 cations at 1.98 Å, -1.21 e", "4 O on 3 cations at 2.15 Å, -1.34 e", "2 O on 4 cations at 2.20 Å, -1.36 e"]}, "cell_A": [[6.76, 0.0, 0.0], [3.255, 6.566, 0.0], [0.0, 0.0, 32.3]], "fractional_positions": {"O": "0.4682 0.8571 0.7833; 0.8465 0.9893 0.7698; 0.3805 0.5006 0.7666; 0.0816 0.1678 0.7554; 0.8132 0.5303 0.7472; 0.4902 0.1744 0.7230; 0.0444 0.6987 0.7169; 0.3960 0.8290 0.7060; 0.7865 0.2411 0.6865; 0.1452 0.3531 0.6745; 0.6998 0.8768 0.6677; 0.3867 0.5240 0.6535; 0.1074 0.9021 0.6400; 0.7933 0.5465 0.6264; 0.3494 0.0734 0.6201; 0.7117 0.1926 0.6087; 0.0925 0.5978 0.5876; 0.4495 0.7228 0.5759; 0.0089 0.2451 0.5695; 0.6916 0.8934 0.5559; 0.4145 0.2678 0.5422; 0.0974 0.9157 0.5282; 0.6567 0.4386 0.5223; 0.0125 0.5635 0.5105; 0.3987 0.9642 0.4895; 0.7546 0.0889 0.4777; 0.3139 0.6118 0.4717; 0.9967 0.2598 0.4578; 0.7196 0.6340 0.4441; 0.4024 0.2823 0.4305; 0.9618 0.8048 0.4241; 0.3186 0.9299 0.4123; 0.6997 0.3346 0.3913; 0.0618 0.4541 0.3799; 0.6180 0.9809 0.3736; 0.3039 0.6253 0.3600; 0.0245 0.0034 0.3464; 0.7114 0.6507 0.3323; 0.2660 0.1745 0.3255; 0.6246 0.2866 0.3135; 0.0153 0.6984 0.2940; 0.3668 0.8288 0.2831; 0.9210 0.3532 0.2770; 0.5979 0.9974 0.2529; 0.3295 0.3597 0.2446; 0.0305 0.0269 0.2334; 0.5646 0.5382 0.2302; 0.9427 0.6705 0.2167", "Zr": "0.2130 0.8438 0.7559; 0.7264 0.2871 0.7475; 0.6771 0.8451 0.7391; 0.1671 0.3952 0.7389; 0.5083 0.2110 0.6575; 0.0261 0.6672 0.6504; 0.4658 0.7624 0.6444; 0.9911 0.2112 0.6359; 0.8111 0.5826 0.5598; 0.3359 0.0295 0.5513; 0.7709 0.1310 0.5463; 0.2946 0.5792 0.5387; 0.1166 0.9486 0.4613; 0.6403 0.3963 0.4537; 0.0755 0.4980 0.4487; 0.6002 0.9448 0.4402; 0.4201 0.3162 0.3641; 0.9455 0.7649 0.3556; 0.3851 0.8603 0.3496; 0.9029 0.3165 0.3425; 0.2440 0.1324 0.2612; 0.7338 0.6825 0.2609; 0.6848 0.2404 0.2525; 0.1980 0.6837 0.2441"}}, "run_times": ["a crystal's r²SCAN+rVV10 relaxation in VASP, with steps from PET-MAD (12 atoms): 274 s on 16 vCPUs (AMD EPYC).", "a search of the faces with the learned potential PET-MAD, 2 runs (72 atoms): 107 to 313 s each on 16 vCPUs (Intel Xeon).", "a film's r²SCAN+rVV10 relaxation in VASP, with steps from PET-MAD (72 atoms): 894 s on 16 vCPUs (AMD EPYC).", "relaxations with the learned potential PET-MAD (72 atoms): 43 s on 8 vCPUs (AMD EPYC).", "a film's single points in VASP, in r²SCAN+rVV10, r²SCAN, PBEsol and the LDA, with Bader's charges by critic2 (72 atoms): 1,947 s on 16 vCPUs (AMD EPYC).", "a film's one-shot HSE06 single point in VASP, after one in r²SCAN+rVV10 (72 atoms): 2,082 s on 32 vCPUs (AMD EPYC).", "a crystal's single points in VASP, in r²SCAN+rVV10, r²SCAN, PBEsol and the LDA, with Bader's charges by critic2 (12 atoms): 253 s on 8 vCPUs (AMD EPYC).", "a crystal's one-shot HSE06 single point in VASP, after one in r²SCAN+rVV10, 2 runs (12 atoms): 197 to 276 s each on 8 vCPUs (AMD EPYC).", "a crystal's single points in VASP, in r²SCAN+rVV10, r²SCAN, PBEsol and the LDA, with Bader's charges by critic2 (12 atoms): 179 s on 16 vCPUs (AMD EPYC)."]}